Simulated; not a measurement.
{"material": "amorphous Mg₀.₆B₀.₄O₁.₂ on 4H-SiC", "family": "amorphous insulators on GaN and silicon carbide", "design": {"channel": "4H-SiC", "host": "Mg", "guest": "B", "share": 0.4, "nitrogen": 0}, "what": "one periodic stack of amorphous Mg₀.₆B₀.₄O₁.₂ and 4H-SiC(0001), with two interfaces", "formula": "Mg33B22C120H24O78Si120", "method": "Quenched from the melt with the learned potential PET-MAD, and partly relaxed in r²SCAN with the channel's inner planes held. The barriers use this stack's line-up, HSE06 edges for the channel, and dielectric-dependent PBE0 edges for the vibrating glass. The channel is two mirrored halves, whose backs are capped with hydrogen and face each other across a gap.", "check_against_measurements": {"summary": "Barriers for holes were compared with 18 photoemission values from three groups, mostly of simple oxides on GaN. A change of insulator within one group's values was 0.63 eV off, against 1.03 eV for predicting no change, but among the metal oxides alone it was hardly better than predicting no change. Barriers for electrons failed the same check (1.6 eV off, no better than no change), and oxynitrides, the interface's own dipole and the other properties are unchecked.", "properties": {"barrier for holes": {"bar": "missed, with an error in a change of 0.63 eV, where 0.5 was allowed and predicting no change gives 1.03", "least_change_taken_as_resolved": "0.65 eV"}}, "failed": {"barrier for electrons": "an error in a change of 1.63 eV, against a bar of 0.50 and 1.60 for predicting no change"}}, "known_limit": "Against 12 measured cases on GaN and SiC, ten of this method's conduction edges were within about 0.8 eV, as often high as low. MgO's was about 3 eV too low, and that of an oxide of Al and Ti 1.5 eV too high. So a change in the barrier for electrons between insulators was no better than predicting none.", "caveats": ["By our own rule, a cell is partly crystallised if its cations' strongest Bragg peak is over half a perfect crystal's. Glassy ones have 0.15 to 0.4 of it, and some lie between.", "The hybrid's gaps of these glasses can miss those of real films by about 2 eV either way. Silica's is 9.9 eV against a measured 8.9 (Afanas'ev and Stesmans, 2000), and MgO's barriers on GaN are 2.3 eV for holes and 0.1 for electrons, against a measured 1.2 and 2.8 (Supardan and colleagues, 2019)."], "why_null": "On GaN, this method put the conduction edge about 3 eV too low for MgO, and 1.5 eV too high for an oxide of Al and Ti, so it gives no barrier for electrons for insulators like those.", "quench_ps": 14.1, "partly_crystallised": false, "strongest_bragg_peak_of_the_cations": 0.188, "barriers_ev": {"electrons": null, "holes": 2.905}, "r2scan_gap_at_one_k_point_ev": 1.862, "largest_force_left_ev_angstrom": 0.094, "structure_from_learned_potential": {"lattice_angstrom": [[9.228, 5.328, 0.0], [-9.228, 5.328, 0.0], [0.0, 0.0, 44.9]], "sites_fractional": [["Si", 0.0078, 0.509, 0.6101], ["Si", 0.1706, 0.8336, 0.6095], ["Si", 0.9964, 0.997, 0.6105], ["Si", 0.1725, 0.337, 0.6092], ["Si", 0.3322, 0.6709, 0.6079], ["Si", 0.3319, 0.1667, 0.6109], ["Si", 0.4956, 0.4998, 0.6077], ["Si", 0.6649, 0.8382, 0.6104], ["Si", 0.4994, 0.004, 0.6119], ["Si", 0.6689, 0.341, 0.6097], ["Si", 0.8309, 0.6647, 0.6092], ["Si", 0.8363, 0.1681, 0.6119], ["C", 0.1681, 0.6697, 0.5941], ["C", 0.3341, 0.0019, 0.5963], ["C", 0.1648, 0.1667, 0.5966], ["C", 0.3325, 0.5035, 0.5948], ["C", 0.4999, 0.8379, 0.5963], ["C", 0.4995, 0.3343, 0.5959], ["C", 0.6654, 0.6688, 0.5967], ["C", 0.8324, 0.0014, 0.5961], ["C", 0.6686, 0.1707, 0.5982], ["C", 0.8373, 0.5028, 0.5959], ["C", 0.0, 0.8316, 0.5971], ["C", 0.0032, 0.3369, 0.5981], ["Si", 0.1667, 0.6672, 0.5532], ["Si", 0.3337, 0.0003, 0.5544], ["Si", 0.166, 0.1664, 0.5544], ["Si", 0.3327, 0.5003, 0.5532], ["Si", 0.5001, 0.8347, 0.5542], ["Si", 0.4997, 0.3329, 0.554], ["Si", 0.6666, 0.6674, 0.5541], ["Si", 0.833, 0.0004, 0.5544], ["Si", 0.6668, 0.167, 0.555], ["Si", 0.8344, 0.5006, 0.5539], ["Si", 0.0001, 0.833, 0.5544], ["Si", 0.0004, 0.3337, 0.5547], ["C", 0.1667, 0.5, 0.5404], ["C", 0.3333, 0.8333, 0.5404], ["C", 0.1667, 1.0, 0.5404], ["C", 0.3333, 0.3333, 0.5404], ["C", 0.5, 0.6667, 0.5404], ["C", 0.5, 0.1667, 0.5404], ["C", 0.6667, 0.5, 0.5404], ["C", 0.8333, 0.8333, 0.5404], ["C", 0.6667, 1.0, 0.5404], ["C", 0.8333, 0.3333, 0.5404], ["C", 0.0, 0.6667, 0.5404], ["C", 0.0, 0.1667, 0.5404], ["Si", 0.1667, 0.5, 0.4982], ["Si", 0.3333, 0.8333, 0.4982], ["Si", 0.1667, 1.0, 0.4982], ["Si", 0.3333, 0.3333, 0.4982], ["Si", 0.5, 0.6667, 0.4982], ["Si", 0.5, 0.1667, 0.4982], ["Si", 0.6667, 0.5, 0.4982], ["Si", 0.8333, 0.8333, 0.4982], ["Si", 0.6667, 1.0, 0.4982], ["Si", 0.8333, 0.3333, 0.4982], ["Si", 0.0, 0.6667, 0.4982], ["Si", 0.0, 0.1667, 0.4982], ["C", 0.1667, 0.6667, 0.4841], ["C", 0.3333, 0.0, 0.4841], ["C", 0.1667, 0.1667, 0.4841], ["C", 0.3333, 0.5, 0.4841], ["C", 0.5, 0.8333, 0.4841], ["C", 0.5, 0.3333, 0.4841], ["C", 0.6667, 0.6667, 0.4841], ["C", 0.8333, 0.0, 0.4841], ["C", 0.6667, 0.1667, 0.4841], ["C", 0.8333, 0.5, 0.4841], ["C", 0.0, 0.8333, 0.4841], ["C", 0.0, 0.3333, 0.4841], ["Si", 0.1667, 0.6667, 0.4421], ["Si", 0.3333, 0.0, 0.4421], ["Si", 0.1667, 0.1667, 0.4421], ["Si", 0.3333, 0.5, 0.4421], ["Si", 0.5, 0.8333, 0.4421], ["Si", 0.5, 0.3333, 0.4421], ["Si", 0.6667, 0.6667, 0.4421], ["Si", 0.8333, 0.0, 0.4421], ["Si", 0.6667, 0.1667, 0.4421], ["Si", 0.8333, 0.5, 0.4421], ["Si", 0.0, 0.8333, 0.4421], ["Si", 0.0, 0.3333, 0.4421], ["C", 1.0, 0.5, 0.4282], ["C", 0.1667, 0.8333, 0.4282], ["C", 0.0, 0.0, 0.4282], ["C", 0.1667, 0.3333, 0.4282], ["C", 0.3333, 0.6667, 0.4282], ["C", 0.3333, 0.1667, 0.4282], ["C", 0.5, 0.5, 0.4282], ["C", 0.6667, 0.8333, 0.4282], ["C", 0.5, 1.0, 0.4282], ["C", 0.6667, 0.3333, 0.4282], ["C", 0.8333, 0.6667, 0.4282], ["C", 0.8333, 0.1667, 0.4282], ["Si", 1.0, 0.5, 0.386], ["Si", 0.1667, 0.8333, 0.386], ["Si", 0.0, 0.0, 0.386], ["Si", 0.1667, 0.3333, 0.386], ["Si", 0.3333, 0.6667, 0.386], ["Si", 0.3333, 0.1667, 0.386], ["Si", 0.5, 0.5, 0.386], ["Si", 0.6667, 0.8333, 0.386], ["Si", 0.5, 1.0, 0.386], ["Si", 0.6667, 0.3333, 0.386], ["Si", 0.8333, 0.6667, 0.386], ["Si", 0.8333, 0.1667, 0.386], ["C", 0.1667, 0.6667, 0.372], ["C", 0.3333, 0.0, 0.372], ["C", 0.1667, 0.1667, 0.372], ["C", 0.3333, 0.5, 0.372], ["C", 0.5, 0.8333, 0.372], ["C", 0.5, 0.3333, 0.372], ["C", 0.6667, 0.6667, 0.372], ["C", 0.8333, 0.0, 0.372], ["C", 0.6667, 0.1667, 0.372], ["C", 0.8333, 0.5, 0.372], ["C", 0.0, 0.8333, 0.372], ["C", 0.0, 0.3333, 0.372], ["H", 0.1667, 0.6667, 0.3482], ["H", 0.3333, 0.0, 0.3482], ["H", 0.1667, 0.1667, 0.3482], ["H", 0.3333, 0.5, 0.3482], ["H", 0.5, 0.8333, 0.3482], ["H", 0.5, 0.3333, 0.3482], ["H", 0.6667, 0.6667, 0.3482], ["H", 0.8333, 0.0, 0.3482], ["H", 0.6667, 0.1667, 0.3482], ["H", 0.8333, 0.5, 0.3482], ["H", 0.0, 0.8333, 0.3482], ["H", 0.0, 0.3333, 0.3482], ["Si", 0.9992, 0.5043, 0.9984], ["Si", 0.1681, 0.842, 0.9995], ["Si", 0.9964, 0.0044, 0.0013], ["Si", 0.1693, 0.3398, 0.0005], ["Si", 0.3347, 0.671, 0.0003], ["Si", 0.3322, 0.1701, 0.0002], ["Si", 0.5009, 0.5005, 0.9998], ["Si", 0.6584, 0.8304, 0.0008], ["Si", 0.5005, 0.9969, 0.0002], ["Si", 0.6674, 0.3339, 0.9981], ["Si", 0.8333, 0.6699, 0.9975], ["Si", 0.8379, 0.1668, 0.9989], ["C", 0.166, 0.6707, 0.0128], ["C", 0.3361, 0.0038, 0.0137], ["C", 0.1655, 0.1697, 0.0145], ["C", 0.3358, 0.5043, 0.0142], ["C", 0.4983, 0.8339, 0.016], ["C", 0.5014, 0.3339, 0.0138], ["C", 0.6679, 0.6687, 0.0134], ["C", 0.8281, 0.9988, 0.0139], ["C", 0.6693, 0.1673, 0.0121], ["C", 0.8321, 0.5025, 0.0128], ["C", 0.9989, 0.8365, 0.0133], ["C", 0.9995, 0.3365, 0.0134], ["Si", 0.1663, 0.6673, 0.0555], ["Si", 0.3339, 0.0004, 0.0559], ["Si", 0.1667, 0.1674, 0.0563], ["Si", 0.334, 0.5009, 0.0561], ["Si", 0.4997, 0.8333, 0.0569], ["Si", 0.5006, 0.3335, 0.0558], ["Si", 0.6672, 0.6669, 0.0557], ["Si", 0.832, 0.9998, 0.0562], ["Si", 0.6674, 0.167, 0.0554], ["Si", 0.8329, 0.5005, 0.0553], ["Si", 0.9995, 0.8334, 0.0557], ["Si", 0.9996, 0.334, 0.0557], ["C", 0.1667, 0.5, 0.07], ["C", 0.3333, 0.8333, 0.07], ["C", 0.1667, 1.0, 0.07], ["C", 0.3333, 0.3333, 0.07], ["C", 0.5, 0.6667, 0.07], ["C", 0.5, 0.1667, 0.07], ["C", 0.6667, 0.5, 0.07], ["C", 0.8333, 0.8333, 0.07], ["C", 0.6667, 1.0, 0.07], ["C", 0.8333, 0.3333, 0.07], ["C", 0.0, 0.6667, 0.07], ["C", 0.0, 0.1667, 0.07], ["Si", 0.1667, 0.5, 0.1122], ["Si", 0.3333, 0.8333, 0.1122], ["Si", 0.1667, 1.0, 0.1122], ["Si", 0.3333, 0.3333, 0.1122], ["Si", 0.5, 0.6667, 0.1122], ["Si", 0.5, 0.1667, 0.1122], ["Si", 0.6667, 0.5, 0.1122], ["Si", 0.8333, 0.8333, 0.1122], ["Si", 0.6667, 1.0, 0.1122], ["Si", 0.8333, 0.3333, 0.1122], ["Si", 0.0, 0.6667, 0.1122], ["Si", 0.0, 0.1667, 0.1122], ["C", 0.1667, 0.6667, 0.1262], ["C", 0.3333, 0.0, 0.1262], ["C", 0.1667, 0.1667, 0.1262], ["C", 0.3333, 0.5, 0.1262], ["C", 0.5, 0.8333, 0.1262], ["C", 0.5, 0.3333, 0.1262], ["C", 0.6667, 0.6667, 0.1262], ["C", 0.8333, 0.0, 0.1262], ["C", 0.6667, 0.1667, 0.1262], ["C", 0.8333, 0.5, 0.1262], ["C", 0.0, 0.8333, 0.1262], ["C", 0.0, 0.3333, 0.1262], ["Si", 0.1667, 0.6667, 0.1682], ["Si", 0.3333, 0.0, 0.1682], ["Si", 0.1667, 0.1667, 0.1682], ["Si", 0.3333, 0.5, 0.1682], ["Si", 0.5, 0.8333, 0.1682], ["Si", 0.5, 0.3333, 0.1682], ["Si", 0.6667, 0.6667, 0.1682], ["Si", 0.8333, 0.0, 0.1682], ["Si", 0.6667, 0.1667, 0.1682], ["Si", 0.8333, 0.5, 0.1682], ["Si", 0.0, 0.8333, 0.1682], ["Si", 0.0, 0.3333, 0.1682], ["C", 1.0, 0.5, 0.1821], ["C", 0.1667, 0.8333, 0.1821], ["C", 0.0, 0.0, 0.1821], ["C", 0.1667, 0.3333, 0.1821], ["C", 0.3333, 0.6667, 0.1821], ["C", 0.3333, 0.1667, 0.1821], ["C", 0.5, 0.5, 0.1821], ["C", 0.6667, 0.8333, 0.1821], ["C", 0.5, 1.0, 0.1821], ["C", 0.6667, 0.3333, 0.1821], ["C", 0.8333, 0.6667, 0.1821], ["C", 0.8333, 0.1667, 0.1821], ["Si", 1.0, 0.5, 0.2243], ["Si", 0.1667, 0.8333, 0.2243], ["Si", 0.0, 0.0, 0.2243], ["Si", 0.1667, 0.3333, 0.2243], ["Si", 0.3333, 0.6667, 0.2243], ["Si", 0.3333, 0.1667, 0.2243], ["Si", 0.5, 0.5, 0.2243], ["Si", 0.6667, 0.8333, 0.2243], ["Si", 0.5, 1.0, 0.2243], ["Si", 0.6667, 0.3333, 0.2243], ["Si", 0.8333, 0.6667, 0.2243], ["Si", 0.8333, 0.1667, 0.2243], ["C", 0.1667, 0.6667, 0.2384], ["C", 0.3333, 0.0, 0.2384], ["C", 0.1667, 0.1667, 0.2384], ["C", 0.3333, 0.5, 0.2384], ["C", 0.5, 0.8333, 0.2384], ["C", 0.5, 0.3333, 0.2384], ["C", 0.6667, 0.6667, 0.2384], ["C", 0.8333, 0.0, 0.2384], ["C", 0.6667, 0.1667, 0.2384], ["C", 0.8333, 0.5, 0.2384], ["C", 0.0, 0.8333, 0.2384], ["C", 0.0, 0.3333, 0.2384], ["H", 0.1667, 0.6667, 0.2622], ["H", 0.3333, 0.0, 0.2622], ["H", 0.1667, 0.1667, 0.2622], ["H", 0.3333, 0.5, 0.2622], ["H", 0.5, 0.8333, 0.2622], ["H", 0.5, 0.3333, 0.2622], ["H", 0.6667, 0.6667, 0.2622], ["H", 0.8333, 0.0, 0.2622], ["H", 0.6667, 0.1667, 0.2622], ["H", 0.8333, 0.5, 0.2622], ["H", 0.0, 0.8333, 0.2622], ["H", 0.0, 0.3333, 0.2622], ["Mg", 0.3367, 0.907, 0.9335], ["O", 0.1891, 0.8174, 0.646], ["O", 0.667, 0.325, 0.9613], ["O", 0.807, 0.8921, 0.8774], ["Mg", 0.4044, 0.0414, 0.7933], ["B", 0.4938, 0.8208, 0.9528], ["B", 0.1618, 0.3385, 0.9347], ["O", 0.6843, 0.3783, 0.6458], ["O", 0.1856, 0.6062, 0.8228], ["Mg", 0.0587, 0.341, 0.7541], ["O", 0.7892, 0.5074, 0.6901], ["O", 0.6885, 0.3454, 0.7594], ["O", 0.2148, 0.5347, 0.7659], ["O", 0.5528, 0.9047, 0.7053], ["O", 0.8683, 0.3637, 0.8465], ["Mg", 0.6975, 0.1743, 0.8395], ["O", 0.1865, 0.673, 0.6874], ["B", 0.3211, 0.5033, 0.7678], ["Mg", 0.2215, 0.267, 0.8463], ["B", 0.93, 0.1675, 0.8109], ["O", 0.8756, 0.3765, 0.9], ["O", 0.7426, 0.2295, 0.7024], ["O", 0.2545, 0.9476, 0.7242], ["O", 0.9963, 0.2949, 0.7954], ["O", 0.6231, 0.8143, 0.9639], ["O", 0.2975, 0.1545, 0.7693], ["O", 0.5918, 0.0213, 0.8663], ["O", 0.9887, 0.0216, 0.9651], ["Mg", 0.9819, 0.5212, 0.6962], ["B", 0.4794, 0.4538, 0.8874], ["O", 0.3163, 0.0575, 0.9115], ["O", 0.2005, 0.3446, 0.6473], ["O", 0.656, 0.8409, 0.6468], ["O", 0.8862, 0.9885, 0.6993], ["Mg", 0.1577, 0.9023, 0.8836], ["O", 0.2706, 0.3531, 0.7574], ["O", 0.8511, 0.1781, 0.7436], ["O", 0.2332, 0.8935, 0.8434], ["O", 0.8359, 0.6776, 0.9607], ["Mg", 0.619, 0.862, 0.8], ["B", 0.3979, 0.0581, 0.7291], ["O", 0.4426, 0.1662, 0.7072], ["O", 0.3281, 0.1633, 0.6463], ["O", 0.6015, 0.2201, 0.8045], ["O", 0.0401, 0.5478, 0.6462], ["Mg", 0.2746, 0.6336, 0.9079], ["O", 0.3803, 0.7785, 0.7447], ["O", 0.0048, 0.1266, 0.8294], ["O", 0.8597, 0.1657, 0.9614], ["O", 0.4817, 0.8238, 0.9214], ["Mg", 0.0181, 0.1618, 0.6683], ["O", 0.0087, 0.6242, 0.7362], ["Mg", 0.3355, 0.0223, 0.6713], ["O", 0.4984, 0.9638, 0.9638], ["B", 0.5083, 0.5267, 0.7023], ["O", 0.1781, 0.3613, 0.9652], ["O", 0.9372, 0.57, 0.7876], ["O", 0.0578, 0.1954, 0.9267], ["O", 0.2371, 0.4388, 0.9149], ["Mg", 0.6279, 0.5679, 0.7604], ["O", 0.3138, 0.6718, 0.6447], ["Mg", 0.6549, 0.9349, 0.8954], ["Mg", 0.2932, 0.7277, 0.788], ["O", 0.1394, 0.1488, 0.7014], ["Mg", 0.8425, 0.3354, 0.941], ["B", 0.0193, 0.0474, 0.715], ["B", 0.7596, 0.507, 0.6614], ["B", 0.9343, 0.0958, 0.9447], ["O", 0.6276, 0.901, 0.7563], ["O", 0.9993, 0.8309, 0.824], ["O", 0.9925, 0.5095, 0.9619], ["B", 0.1395, 0.8611, 0.8204], ["Mg", 0.6538, 0.66, 0.9408], ["O", 0.362, 0.4338, 0.6903], ["Mg", 0.645, 0.3375, 0.7162], ["Mg", 0.6825, 0.1425, 0.7696], ["O", 0.4825, 0.0625, 0.7516], ["O", 0.3362, 0.6861, 0.8654], ["O", 0.4213, 0.4463, 0.8598], ["Mg", 0.4123, 0.8789, 0.8495], ["O", 0.1735, 0.755, 0.9097], ["O", 0.7784, 0.0784, 0.8069], ["O", 0.0931, 0.5066, 0.8714], ["Mg", 0.9936, 0.4606, 0.8123], ["B", 0.6422, 0.3462, 0.7878], ["O", 0.2398, 0.1307, 0.8703], ["O", 0.4593, 0.8951, 0.8069], ["Mg", 0.4822, 0.751, 0.6745], ["B", 0.9409, 0.4131, 0.8737], ["B", 0.206, 0.6007, 0.8526], ["O", 0.8473, 0.1649, 0.6482], ["O", 0.5109, 0.4974, 0.964], ["B", 0.3326, 0.1693, 0.8931], ["O", 0.5916, 0.6627, 0.6936], ["O", 0.4363, 0.3105, 0.9012], ["B", 0.8617, 0.2528, 0.7176], ["O", 0.0005, 0.3538, 0.7099], ["O", 0.9796, 0.9814, 0.6462], ["Mg", 0.8024, 0.8192, 0.6704], ["O", 0.0038, 0.9104, 0.9079], ["Mg", 0.1509, 0.0344, 0.9407], ["O", 0.5349, 0.4526, 0.724], ["O", 0.1672, 0.862, 0.9631], ["Mg", 0.5079, 0.5275, 0.8211], ["O", 0.3259, 0.174, 0.9641], ["O", 0.0044, 0.0093, 0.7443], ["O", 0.3198, 0.3238, 0.8079], ["Mg", 0.3272, 0.2661, 0.7212], ["B", 0.2945, 0.2708, 0.7806], ["Mg", 0.8096, 0.9769, 0.7398], ["O", 0.7003, 0.7455, 0.8154], ["B", 0.8895, 0.9305, 0.9024], ["Mg", 0.8293, 0.6641, 0.8053], ["O", 0.8317, 0.9874, 0.9237], ["B", 0.1817, 0.6786, 0.657], ["Mg", 0.4958, 0.3289, 0.9436], ["O", 0.1942, 0.869, 0.7911], ["Mg", 0.1356, 0.9538, 0.7596], ["Mg", 0.6695, 0.0666, 0.6749], ["Mg", 0.0187, 0.6871, 0.9401], ["O", 0.8409, 0.686, 0.7593], ["Mg", 0.8753, 0.9125, 0.8375], ["B", 0.5168, 0.8636, 0.7354], ["O", 0.8091, 0.644, 0.6468], ["O", 0.5798, 0.5664, 0.9027], ["O", 0.4982, 0.0068, 0.6486], ["O", 0.6338, 0.4643, 0.7981], ["B", 0.9275, 0.6212, 0.7602], ["O", 0.4593, 0.585, 0.7775], ["O", 0.3567, 0.6989, 0.9641], ["B", 0.3399, 0.4163, 0.6599], ["O", 0.4651, 0.4881, 0.6439], ["Mg", 0.2101, 0.7465, 0.726]]}, "structure_after_r2scan": {"lattice_angstrom": [[9.228, 5.328, 0.0], [-9.228, 5.328, 0.0], [0.0, 0.0, 44.9]], "sites_fractional": [["Si", 0.0064, 0.5054, 0.6099], ["Si", 0.1693, 0.8307, 0.61], ["Si", 0.9959, 0.9955, 0.6112], ["Si", 0.1709, 0.3341, 0.6092], ["Si", 0.3313, 0.6682, 0.608], ["Si", 0.3317, 0.1653, 0.6115], ["Si", 0.4949, 0.4977, 0.6078], ["Si", 0.6645, 0.8365, 0.6108], ["Si", 0.4992, 0.0019, 0.6119], ["Si", 0.6679, 0.3382, 0.6099], ["Si", 0.8306, 0.6618, 0.6099], ["Si", 0.8356, 0.1657, 0.6121], ["C", 0.1673, 0.6676, 0.5943], ["C", 0.333, 0.9999, 0.5968], ["C", 0.1646, 0.1646, 0.5968], ["C", 0.3317, 0.5014, 0.5948], ["C", 0.4994, 0.8354, 0.5965], ["C", 0.499, 0.3327, 0.5961], ["C", 0.6653, 0.6671, 0.5972], ["C", 0.832, 0.9994, 0.5963], ["C", 0.6682, 0.1689, 0.5982], ["C", 0.8364, 0.5004, 0.596], ["C", 0.9994, 0.8298, 0.5976], ["C", 0.0022, 0.3344, 0.5979], ["Si", 0.1667, 0.667, 0.5533], ["Si", 0.3334, 0.9999, 0.5546], ["Si", 0.1659, 0.1659, 0.5546], ["Si", 0.3325, 0.5, 0.5533], ["Si", 0.5001, 0.8343, 0.5543], ["Si", 0.4995, 0.3325, 0.5542], ["Si", 0.6667, 0.6671, 0.5544], ["Si", 0.8329, 0.0, 0.5545], ["Si", 0.6668, 0.1667, 0.5551], ["Si", 0.8343, 0.5002, 0.554], ["Si", 0.9999, 0.8326, 0.5547], ["Si", 0.0002, 0.3331, 0.5547], ["C", 0.1667, 0.5, 0.5404], ["C", 0.3333, 0.8333, 0.5404], ["C", 0.1667, 1.0, 0.5404], ["C", 0.3333, 0.3333, 0.5404], ["C", 0.5, 0.6667, 0.5404], ["C", 0.5, 0.1667, 0.5404], ["C", 0.6667, 0.5, 0.5404], ["C", 0.8333, 0.8333, 0.5404], ["C", 0.6667, 1.0, 0.5404], ["C", 0.8333, 0.3333, 0.5404], ["C", 0.0, 0.6667, 0.5404], ["C", 0.0, 0.1667, 0.5404], ["Si", 0.1667, 0.5, 0.4982], ["Si", 0.3333, 0.8333, 0.4982], ["Si", 0.1667, 1.0, 0.4982], ["Si", 0.3333, 0.3333, 0.4982], ["Si", 0.5, 0.6667, 0.4982], ["Si", 0.5, 0.1667, 0.4982], ["Si", 0.6667, 0.5, 0.4982], ["Si", 0.8333, 0.8333, 0.4982], ["Si", 0.6667, 1.0, 0.4982], ["Si", 0.8333, 0.3333, 0.4982], ["Si", 0.0, 0.6667, 0.4982], ["Si", 0.0, 0.1667, 0.4982], ["C", 0.1667, 0.6667, 0.4841], ["C", 0.3333, 0.0, 0.4841], ["C", 0.1667, 0.1667, 0.4841], ["C", 0.3333, 0.5, 0.4841], ["C", 0.5, 0.8333, 0.4841], ["C", 0.5, 0.3333, 0.4841], ["C", 0.6667, 0.6667, 0.4841], ["C", 0.8333, 0.0, 0.4841], ["C", 0.6667, 0.1667, 0.4841], ["C", 0.8333, 0.5, 0.4841], ["C", 0.0, 0.8333, 0.4841], ["C", 0.0, 0.3333, 0.4841], ["Si", 0.1667, 0.6667, 0.4421], ["Si", 0.3333, 0.0, 0.4421], ["Si", 0.1667, 0.1667, 0.4421], ["Si", 0.3333, 0.5, 0.4421], ["Si", 0.5, 0.8333, 0.4421], ["Si", 0.5, 0.3333, 0.4421], ["Si", 0.6667, 0.6667, 0.4421], ["Si", 0.8333, 0.0, 0.4421], ["Si", 0.6667, 0.1667, 0.4421], ["Si", 0.8333, 0.5, 0.4421], ["Si", 0.0, 0.8333, 0.4421], ["Si", 0.0, 0.3333, 0.4421], ["C", 1.0, 0.5, 0.4282], ["C", 0.1667, 0.8333, 0.4282], ["C", 0.0, 0.0, 0.4282], ["C", 0.1667, 0.3333, 0.4282], ["C", 0.3333, 0.6667, 0.4282], ["C", 0.3333, 0.1667, 0.4282], ["C", 0.5, 0.5, 0.4282], ["C", 0.6667, 0.8333, 0.4282], ["C", 0.5, 1.0, 0.4282], ["C", 0.6667, 0.3333, 0.4282], ["C", 0.8333, 0.6667, 0.4282], ["C", 0.8333, 0.1667, 0.4282], ["Si", 1.0, 0.5, 0.386], ["Si", 0.1667, 0.8333, 0.386], ["Si", 0.0, 0.0, 0.386], ["Si", 0.1667, 0.3333, 0.386], ["Si", 0.3333, 0.6667, 0.386], ["Si", 0.3333, 0.1667, 0.386], ["Si", 0.5, 0.5, 0.386], ["Si", 0.6667, 0.8333, 0.386], ["Si", 0.5, 1.0, 0.386], ["Si", 0.6667, 0.3333, 0.386], ["Si", 0.8333, 0.6667, 0.386], ["Si", 0.8333, 0.1667, 0.386], ["C", 0.1667, 0.6667, 0.372], ["C", 0.3333, 0.0, 0.372], ["C", 0.1667, 0.1667, 0.372], ["C", 0.3333, 0.5, 0.372], ["C", 0.5, 0.8333, 0.372], ["C", 0.5, 0.3333, 0.372], ["C", 0.6667, 0.6667, 0.372], ["C", 0.8333, 0.0, 0.372], ["C", 0.6667, 0.1667, 0.372], ["C", 0.8333, 0.5, 0.372], ["C", 0.0, 0.8333, 0.372], ["C", 0.0, 0.3333, 0.372], ["H", 0.1667, 0.6667, 0.3482], ["H", 0.3333, 0.0, 0.3482], ["H", 0.1667, 0.1667, 0.3482], ["H", 0.3333, 0.5, 0.3482], ["H", 0.5, 0.8333, 0.3482], ["H", 0.5, 0.3333, 0.3482], ["H", 0.6667, 0.6667, 0.3482], ["H", 0.8333, 0.0, 0.3482], ["H", 0.6667, 0.1667, 0.3482], ["H", 0.8333, 0.5, 0.3482], ["H", 0.0, 0.8333, 0.3482], ["H", 0.0, 0.3333, 0.3482], ["Si", 0.9981, 0.5003, 0.9987], ["Si", 0.1676, 0.8381, 0.9999], ["Si", 0.9968, 0.0004, 0.0019], ["Si", 0.1685, 0.337, 0.0009], ["Si", 0.3341, 0.6676, 0.0008], ["Si", 0.3328, 0.1681, 0.9999], ["Si", 0.5003, 0.4979, 0.0005], ["Si", 0.6593, 0.8276, 0.0014], ["Si", 0.5009, 0.994, 0.0001], ["Si", 0.6672, 0.3311, 0.9984], ["Si", 0.8329, 0.6667, 0.9984], ["Si", 0.839, 0.1632, 0.9992], ["C", 0.1655, 0.6675, 0.0129], ["C", 0.3363, 0.0015, 0.0134], ["C", 0.1657, 0.1673, 0.0144], ["C", 0.3351, 0.5015, 0.0145], ["C", 0.4985, 0.8314, 0.016], ["C", 0.5012, 0.3313, 0.014], ["C", 0.6676, 0.6661, 0.014], ["C", 0.8287, 0.9959, 0.0143], ["C", 0.6697, 0.1643, 0.012], ["C", 0.8319, 0.4996, 0.0132], ["C", 0.9993, 0.8337, 0.0137], ["C", 0.9992, 0.3337, 0.0136], ["Si", 0.1661, 0.6666, 0.0555], ["Si", 0.3341, 0.0003, 0.0557], ["Si", 0.1669, 0.167, 0.0562], ["Si", 0.3339, 0.5005, 0.0562], ["Si", 0.4996, 0.8329, 0.0569], ["Si", 0.5005, 0.3328, 0.0558], ["Si", 0.6672, 0.6665, 0.0559], ["Si", 0.832, 0.9993, 0.0563], ["Si", 0.6675, 0.1664, 0.0552], ["Si", 0.8327, 0.4999, 0.0553], ["Si", 0.9996, 0.8329, 0.0559], ["Si", 0.9993, 0.3335, 0.0558], ["C", 0.1667, 0.5, 0.07], ["C", 0.3333, 0.8333, 0.07], ["C", 0.1667, 1.0, 0.07], ["C", 0.3333, 0.3333, 0.07], ["C", 0.5, 0.6667, 0.07], ["C", 0.5, 0.1667, 0.07], ["C", 0.6667, 0.5, 0.07], ["C", 0.8333, 0.8333, 0.07], ["C", 0.6667, 1.0, 0.07], ["C", 0.8333, 0.3333, 0.07], ["C", 0.0, 0.6667, 0.07], ["C", 0.0, 0.1667, 0.07], ["Si", 0.1667, 0.5, 0.1122], ["Si", 0.3333, 0.8333, 0.1122], ["Si", 0.1667, 1.0, 0.1122], ["Si", 0.3333, 0.3333, 0.1122], ["Si", 0.5, 0.6667, 0.1122], ["Si", 0.5, 0.1667, 0.1122], ["Si", 0.6667, 0.5, 0.1122], ["Si", 0.8333, 0.8333, 0.1122], ["Si", 0.6667, 1.0, 0.1122], ["Si", 0.8333, 0.3333, 0.1122], ["Si", 0.0, 0.6667, 0.1122], ["Si", 0.0, 0.1667, 0.1122], ["C", 0.1667, 0.6667, 0.1262], ["C", 0.3333, 0.0, 0.1262], ["C", 0.1667, 0.1667, 0.1262], ["C", 0.3333, 0.5, 0.1262], ["C", 0.5, 0.8333, 0.1262], ["C", 0.5, 0.3333, 0.1262], ["C", 0.6667, 0.6667, 0.1262], ["C", 0.8333, 0.0, 0.1262], ["C", 0.6667, 0.1667, 0.1262], ["C", 0.8333, 0.5, 0.1262], ["C", 0.0, 0.8333, 0.1262], ["C", 0.0, 0.3333, 0.1262], ["Si", 0.1667, 0.6667, 0.1682], ["Si", 0.3333, 0.0, 0.1682], ["Si", 0.1667, 0.1667, 0.1682], ["Si", 0.3333, 0.5, 0.1682], ["Si", 0.5, 0.8333, 0.1682], ["Si", 0.5, 0.3333, 0.1682], ["Si", 0.6667, 0.6667, 0.1682], ["Si", 0.8333, 0.0, 0.1682], ["Si", 0.6667, 0.1667, 0.1682], ["Si", 0.8333, 0.5, 0.1682], ["Si", 0.0, 0.8333, 0.1682], ["Si", 0.0, 0.3333, 0.1682], ["C", 1.0, 0.5, 0.1821], ["C", 0.1667, 0.8333, 0.1821], ["C", 0.0, 0.0, 0.1821], ["C", 0.1667, 0.3333, 0.1821], ["C", 0.3333, 0.6667, 0.1821], ["C", 0.3333, 0.1667, 0.1821], ["C", 0.5, 0.5, 0.1821], ["C", 0.6667, 0.8333, 0.1821], ["C", 0.5, 1.0, 0.1821], ["C", 0.6667, 0.3333, 0.1821], ["C", 0.8333, 0.6667, 0.1821], ["C", 0.8333, 0.1667, 0.1821], ["Si", 1.0, 0.5, 0.2243], ["Si", 0.1667, 0.8333, 0.2243], ["Si", 0.0, 0.0, 0.2243], ["Si", 0.1667, 0.3333, 0.2243], ["Si", 0.3333, 0.6667, 0.2243], ["Si", 0.3333, 0.1667, 0.2243], ["Si", 0.5, 0.5, 0.2243], ["Si", 0.6667, 0.8333, 0.2243], ["Si", 0.5, 1.0, 0.2243], ["Si", 0.6667, 0.3333, 0.2243], ["Si", 0.8333, 0.6667, 0.2243], ["Si", 0.8333, 0.1667, 0.2243], ["C", 0.1667, 0.6667, 0.2384], ["C", 0.3333, 0.0, 0.2384], ["C", 0.1667, 0.1667, 0.2384], ["C", 0.3333, 0.5, 0.2384], ["C", 0.5, 0.8333, 0.2384], ["C", 0.5, 0.3333, 0.2384], ["C", 0.6667, 0.6667, 0.2384], ["C", 0.8333, 0.0, 0.2384], ["C", 0.6667, 0.1667, 0.2384], ["C", 0.8333, 0.5, 0.2384], ["C", 0.0, 0.8333, 0.2384], ["C", 0.0, 0.3333, 0.2384], ["H", 0.1667, 0.6667, 0.2622], ["H", 0.3333, 0.0, 0.2622], ["H", 0.1667, 0.1667, 0.2622], ["H", 0.3333, 0.5, 0.2622], ["H", 0.5, 0.8333, 0.2622], ["H", 0.5, 0.3333, 0.2622], ["H", 0.6667, 0.6667, 0.2622], ["H", 0.8333, 0.0, 0.2622], ["H", 0.6667, 0.1667, 0.2622], ["H", 0.8333, 0.5, 0.2622], ["H", 0.0, 0.8333, 0.2622], ["H", 0.0, 0.3333, 0.2622], ["Mg", 0.3307, 0.8848, 0.9347], ["O", 0.1869, 0.8117, 0.6467], ["O", 0.6669, 0.3216, 0.9617], ["O", 0.7987, 0.8598, 0.8798], ["Mg", 0.3912, 0.0027, 0.7951], ["B", 0.4966, 0.8148, 0.9532], ["B", 0.1702, 0.3283, 0.9357], ["O", 0.6824, 0.3729, 0.6461], ["O", 0.1913, 0.5695, 0.8235], ["Mg", 0.0616, 0.3075, 0.754], ["O", 0.7959, 0.493, 0.6902], ["O", 0.6595, 0.3314, 0.7584], ["O", 0.2268, 0.4935, 0.7664], ["O", 0.543, 0.8832, 0.7051], ["O", 0.8757, 0.3252, 0.8469], ["Mg", 0.7008, 0.1443, 0.8384], ["O", 0.1797, 0.6596, 0.6876], ["B", 0.3345, 0.4639, 0.7676], ["Mg", 0.2223, 0.2451, 0.8478], ["B", 0.931, 0.1279, 0.8108], ["O", 0.8774, 0.3447, 0.9003], ["O", 0.7371, 0.2053, 0.7028], ["O", 0.2379, 0.9232, 0.7281], ["O", 0.0053, 0.2556, 0.7954], ["O", 0.6244, 0.8082, 0.9645], ["O", 0.2772, 0.1031, 0.781], ["O", 0.5925, 0.9958, 0.8655], ["O", 0.9876, 0.0103, 0.9655], ["Mg", 0.982, 0.4919, 0.6951], ["B", 0.488, 0.425, 0.8883], ["O", 0.3114, 0.031, 0.912], ["O", 0.1973, 0.341, 0.6475], ["O", 0.6554, 0.8394, 0.6475], ["O", 0.882, 0.9721, 0.7006], ["Mg", 0.156, 0.878, 0.8838], ["O", 0.2854, 0.3109, 0.7579], ["O", 0.8459, 0.161, 0.7448], ["O", 0.2376, 0.8669, 0.8434], ["O", 0.8346, 0.6725, 0.9616], ["Mg", 0.6198, 0.8284, 0.8], ["B", 0.3828, 0.0311, 0.7308], ["O", 0.4291, 0.1375, 0.7081], ["O", 0.3308, 0.1637, 0.6471], ["O", 0.6076, 0.1885, 0.8029], ["O", 0.0379, 0.5403, 0.6461], ["Mg", 0.2746, 0.6141, 0.9093], ["O", 0.3719, 0.7478, 0.7443], ["O", 0.9992, 0.0857, 0.8307], ["O", 0.8635, 0.1588, 0.9615], ["O", 0.4845, 0.8121, 0.9218], ["Mg", 0.0146, 0.1622, 0.6703], ["O", 0.007, 0.573, 0.7378], ["Mg", 0.3352, 0.0139, 0.6697], ["O", 0.4996, 0.9577, 0.9638], ["B", 0.5113, 0.5162, 0.7008], ["O", 0.1738, 0.3581, 0.9656], ["O", 0.9297, 0.5192, 0.7889], ["O", 0.0674, 0.1851, 0.9279], ["O", 0.2549, 0.4251, 0.916], ["Mg", 0.6351, 0.5157, 0.7595], ["O", 0.3118, 0.6663, 0.645], ["Mg", 0.6581, 0.923, 0.8965], ["Mg", 0.2915, 0.6891, 0.7877], ["O", 0.1357, 0.1328, 0.7017], ["Mg", 0.8398, 0.3246, 0.9415], ["B", 0.0173, 0.03, 0.7155], ["B", 0.7642, 0.5, 0.6618], ["B", 0.9388, 0.0881, 0.9452], ["O", 0.6208, 0.8804, 0.7559], ["O", 0.9956, 0.7872, 0.8275], ["O", 0.9884, 0.502, 0.9623], ["B", 0.1359, 0.8204, 0.8215], ["Mg", 0.6547, 0.6513, 0.9414], ["O", 0.3589, 0.4303, 0.6901], ["Mg", 0.6385, 0.3119, 0.7143], ["Mg", 0.6655, 0.0937, 0.7699], ["O", 0.4704, 0.0359, 0.7527], ["O", 0.3372, 0.6599, 0.8668], ["O", 0.4312, 0.4254, 0.8613], ["Mg", 0.4143, 0.8493, 0.8495], ["O", 0.1688, 0.7312, 0.9106], ["O", 0.7795, 0.0432, 0.8057], ["O", 0.0972, 0.4746, 0.8725], ["Mg", 0.0005, 0.4199, 0.8129], ["B", 0.6366, 0.317, 0.7887], ["O", 0.2418, 0.1052, 0.87], ["O", 0.4578, 0.8603, 0.8067], ["Mg", 0.479, 0.7332, 0.6742], ["B", 0.9446, 0.3785, 0.8742], ["B", 0.2098, 0.5688, 0.8535], ["O", 0.8454, 0.1605, 0.6483], ["O", 0.5096, 0.4946, 0.9648], ["B", 0.3341, 0.1417, 0.893], ["O", 0.5959, 0.653, 0.6931], ["O", 0.4416, 0.2802, 0.9009], ["B", 0.8565, 0.2259, 0.7175], ["O", 0.9962, 0.3139, 0.7073], ["O", 0.9794, 0.9813, 0.6469], ["Mg", 0.8026, 0.8122, 0.6701], ["O", 0.0042, 0.8932, 0.9091], ["Mg", 0.1541, 0.0262, 0.9411], ["O", 0.5372, 0.4329, 0.7198], ["O", 0.1654, 0.8539, 0.9633], ["Mg", 0.5128, 0.5013, 0.8219], ["O", 0.3279, 0.1731, 0.9637], ["O", 0.0047, 0.9933, 0.7452], ["O", 0.3184, 0.3112, 0.8097], ["Mg", 0.329, 0.2548, 0.717], ["B", 0.2916, 0.2347, 0.7847], ["Mg", 0.8076, 0.9572, 0.7411], ["O", 0.7015, 0.715, 0.8169], ["B", 0.8891, 0.9124, 0.9037], ["Mg", 0.8284, 0.6258, 0.8069], ["O", 0.8385, 0.982, 0.9234], ["B", 0.1781, 0.6707, 0.6572], ["Mg", 0.5007, 0.3323, 0.9431], ["O", 0.1805, 0.8184, 0.7918], ["Mg", 0.1191, 0.9207, 0.7635], ["Mg", 0.6657, 0.0445, 0.6738], ["Mg", 0.0137, 0.6793, 0.9408], ["O", 0.8515, 0.6529, 0.7612], ["Mg", 0.8713, 0.8729, 0.8401], ["B", 0.5077, 0.8374, 0.7348], ["O", 0.8115, 0.6385, 0.6477], ["O", 0.5871, 0.5281, 0.9061], ["O", 0.4978, 0.0035, 0.6485], ["O", 0.6383, 0.4327, 0.8029], ["B", 0.9291, 0.5776, 0.7618], ["O", 0.4749, 0.5503, 0.7754], ["O", 0.3565, 0.695, 0.9644], ["B", 0.3364, 0.4126, 0.6596], ["O", 0.4627, 0.4862, 0.6441], ["Mg", 0.2011, 0.7252, 0.7268]]}, "definitions": "The barrier for holes is the channel's valence edge less the insulator's, and that for electrons is the insulator's conduction edge less the channel's. By our own rule, the glass's valence edge passes over one filled level for every 20 anions, which in oxides usually puts it 0.2 to 0.7 eV under the highest, and with nitrogen can put it further. Its conduction edge passes over up to as many empty levels that are spread over fewer than ten atoms.", "run_times": ["r²SCAN and HSE06 on the channel's crystal (8 atoms): 8 s on 16 vCPUs (Intel Xeon).", "melt, quench and vibrations of the glass with PET-MAD, 6 runs (132 atoms): 3,853 to 4,611 s each on 4 vCPUs (AMD EPYC).", "r²SCAN relaxation of the glass in the DFT code, 6 runs (132 atoms): 146 to 517 s each on 16 vCPUs (AMD EPYC, Intel Xeon).", "levels of the glass in the DFT code, once with HSE06 and twice with dielectric-dependent PBE0, 6 runs (132 atoms): 343 to 592 s each on 16 vCPUs (Intel Xeon).", "melt and quench of the insulator on the channel with PET-MAD, 10 runs (301 atoms): 1,231 to 1,827 s each on 16 vCPUs (AMD EPYC).", "r²SCAN relaxation of the stack in the DFT code, 10 runs (397 atoms): 206 to 547 s each on 16 vCPUs (Intel Xeon)."]}